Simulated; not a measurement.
{"formula": "WB", "space_group": "I4_1/amd", "property": "core-level shift in X-ray photoemission", "of": {"line": "B 1s", "reference": "ZrB₂, in space group 191"}, "method": {"name": "r²SCAN without spin–orbit coupling, with a core electron lifted to the Fermi level on one atom in a supercell of 72 atoms, and the valence electrons relaxed (ΔSCF). Our own script subtracts the reference crystal's result", "program": "VASP 6.6.1", "known_error": "In our tests on 43 lines of metals it missed the measured shifts by 0.3 eV on average, and Pd's and Pt's in intermetallics were about 0.6 too high."}, "notes": ["A positive shift is a higher binding energy than the reference's. The initial-state part is from the level's depth in the ground state, and the screening part is positive where the hole is screened less well than in the reference. Satellites, vibrations and surfaces are left out.", "The level's depth is from the crystal's own cell, and the screening part from two runs of the supercell with the same settings, with the hole and without. There the hole's atom is a species of its own, and the others may have softer PAW files.", "The reference was calculated at its measured structure."], "structure": {"origin_choice": 2, "cell": {"a": 3.129, "c": 16.891}, "sites": [["W", "8e", 0, 0.25, 0.0719], ["B", "8e", 0, 0.25, 0.2188]], "relaxed_in": "r²SCAN", "starting_structure": "a measured one from the Crystallography Open Database"}, "values": {"binding_energy_from_the_fermi_level_eV": 189.02, "binding_energy_shift_eV": 1.12, "initial_state_part_eV": 1.21, "screening_part_eV": -0.08, "counted_from": "the Fermi level", "reference_counted_from": "the Fermi level"}, "ground_state": {"method": "r²SCAN", "program": "our DFT code", "energy_above_hull_meV_per_atom": 0, "magnetic_order": "none"}, "run_times": {"this_property": ["VASP, r²SCAN ground state with its core levels, 2 runs: 29 s (3 atoms, 8,379 k-points) and 40 s (8 atoms, 1,024 k-points) on 16 vCPUs (AMD EPYC).", "VASP, r²SCAN ΔSCF core-level binding energy from a ground state and a core-hole run, 2 runs: 12 min (72 atoms, 32 k-points) and 12 min (81 atoms, 48 k-points) on 16 vCPUs (AMD EPYC).", "Together these used 6.8 vCPU-hours.", "Its runs, timed or not, include those on its reference."]}}